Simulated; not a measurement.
{"material": "ScAl₃ on 6H-SiC(000-1)", "family": "contacts to silicon carbide", "design": {"semiconductor": "6H-SiC", "face": "(000-1)", "contact": "ScAl3"}, "name": "ScAl₃ on 6H-SiC(000-1)", "semiconductor": "6H-SiC", "semiconductor_face": "(000-1)", "contact": "ScAl3", "contact_structure": "Cu₃Au type", "contact_space_group": "Pm-3m", "spin": "none, so any magnetic order is left out", "terminating_element": null, "segregated_element": null, "method": "Periodic cells of alternating semiconductor and contact, each with two interfaces and its own orientation of the contact, which takes the strain. The learned potential PET-MAD chose each cell's endings and arrangement. Our DFT code then relaxed all but the semiconductor's middle in r²SCAN (PAW, 480 eV). A barrier joins r²SCAN's Fermi level to the bulk's HSE06 band edges through the electrostatic potential in that middle, with spin–orbit coupling in the valence edge. It is the named face's, and the interface energy is the mean of that face's and the opposite one's. The interface energy is against the bulk semiconductor and the strained contact, whose strain energy is the learned potential's, at the chemical potentials given, which are in the middle of any range that is left free, and against the pure element for any added atoms. That with no reservoir has each cell at the potentials that favour it least, of those that the two crystals allow. A relaxation has settled once its forces are under 0.12 eV/Å and the next step promises under 0.03 eV, or once they are under 0.35 eV/Å and two steps have gained under 0.03 eV.", "check_against_measurements": {"summary": "This method failed its comparison with measurements on such contacts. Against 8 published barriers of cleanly laid or reacted contacts on bare 6H-SiC, it was 0.39 eV off (root mean square), and 0.18 eV too high on average. Seven more, on oxygen-covered 3C-SiC, were 0.71 eV too low. Over all 15, the difference between two contacts was 0.51 eV off, which is worse than the 0.41 eV of predicting none, and had the right sign in only 12 of 23 pairs that differ by 0.2 eV or more. Most compounds, and interface energies, are unchecked. The calculated gaps are 0.11 to 0.14 eV under the measured ones in Hara's thesis (Kyoto University). So these values are this method's, and aren't known to be a real contact's.", "properties": {}}, "notes": ["with one cell, the barrier is that of the arrangement found, and another search could give a different one", "on this polar face the barrier is rough, as the potential's slope in the semiconductor's middle is followed in a straight line to the face", "every interface is clean and at 0 K; the search lets the outer 3 to 4 Å of each crystal mix, which for a reactive metal can take up most or all of the contact, as that may be only 11 Å thick", "the search is short and can miss the lowest arrangement, and the barriers have no image lowering or band bending", "the k-mesh is shifted to leave out the zone's centre, so states at a band's very edge aren't sampled; a negative barrier means that the Fermi level lies in the band, and its size is rough", "VASP supplied the band edges' small steps from the k-mesh to the true extrema, and the spin–orbit shift", "the search could add or remove outer atoms, so the element that meets the contact needn't be the one that usually ends this face"], "electron_barrier_eV": 0.93, "hole_barrier_eV": 1.98, "hse06_band_gap_eV": 2.91, "interface_energy_J_per_m2": 1.66, "interface_energy_with_no_reservoir_J_per_m2": 2.39, "values_are": "means over the cells", "cells_without_a_result": 0, "barrier_standard_error_eV": 0.27, "barrier_standard_error_is": "from the 0.27 eV by which such a contact's cells usually scatter", "chemical_potentials_against_the_elements_eV": {"Si": -0.36, "C": -0.36, "Sc": -0.98, "Al": -0.33}, "cells": [{"contact_face": "(111)", "contact_strains_percent": [6.5, 6.5], "area_angstrom2": 32.8, "formula": "C33Al16Sc8Si32", "electron_barrier_eV": 0.93, "hole_barrier_eV": 1.98, "interface_energy_J_per_m2": 1.66, "rough_electron_barrier_at_the_opposite_face_eV": 0.46, "k_mesh": [6, 6, 1], "largest_force_eV_per_angstrom": 0.1, "relaxation_settled": true, "thickest_mixed_layer_angstrom": 0.0, "contact_atoms": 24, "contact_atoms_over_3.6_angstrom_from_the_semiconductors": 15, "structure_from_the_learned_potential": {"lattice_angstrom": [[6.153, 0.0, 0.0], [3.077, 5.329, 0.0], [-1.538, 2.514, 33.922]], "species": ["Al", "Al", "Al", "Sc", "Al", "Al", "Al", "Sc", "C", "Si", "Si", "Si", "Si", "C", "C", "C", "C", "Si", "Si", "Si", "Si", "C", "C", "C", "C", "Si", "Si", "Si", "Si", "C", "C", "C", "C", "Si", "Si", "Si", "Si", "C", "C", "C", "C", "Si", "Si", "Si", "Si", "C", "C", "C", "C", "Si", "Si", "Si", "Si", "C", "C", "C", "C", "Si", "Si", "Si", "Si", "C", "C", "C", "C", "Si", "Si", "Si", "Si", "C", "C", "C", "C", "Sc", "Sc", "Sc", "Al", "Al", "Al", "Al", "Sc", "Al", "Al", "Al", "Sc", "Al", "Al", "Al", "Sc"], "cartesian_positions_angstrom": [[6.152, 3.589, -12.422], [1.566, 0.873, -12.422], [4.579, 0.868, -12.426], [3.073, 3.552, -12.289], [7.513, 2.565, -10.191], [6.146, 0.209, -10.196], [4.795, 2.553, -10.196], [6.148, 5.325, -10.045], [3.084, 3.554, -9.792], [3.078, 3.555, -7.928], [1.51, 0.906, -7.875], [4.641, 0.906, -7.871], [6.154, 3.521, -7.873], [6.153, 5.331, -7.318], [1.551, 2.673, -7.246], [4.604, 2.674, -7.245], [3.076, 5.318, -7.246], [0.001, -0.001, -5.341], [1.542, 2.667, -5.341], [6.154, 5.33, -5.36], [4.614, 2.667, -5.34], [4.612, 0.887, -4.735], [6.154, 3.557, -4.735], [1.542, 0.887, -4.735], [3.077, 3.554, -4.725], [4.615, 0.888, -2.831], [6.153, 3.553, -2.831], [1.538, 0.888, -2.831], [3.077, 3.553, -2.831], [3.077, 1.776, -2.204], [4.615, 4.441, -2.204], [6.153, 1.776, -2.204], [7.692, 4.441, -2.204], [3.077, 1.776, -0.317], [4.615, 4.441, -0.317], [6.153, 1.776, -0.317], [7.692, 4.441, -0.317], [0.0, 0.0, 0.307], [1.538, 2.664, 0.307], [6.153, 5.329, 0.307], [4.615, 2.664, 0.307], [0.0, 0.0, 2.2], [1.538, 2.664, 2.2], [6.153, 5.329, 2.2], [4.615, 2.664, 2.2], [3.077, 1.776, 2.831], [4.615, 4.441, 2.831], [6.153, 1.776, 2.831], [7.692, 4.441, 2.831], [3.076, 1.774, 4.717], [4.615, 4.438, 4.716], [6.154, 1.774, 4.717], [7.692, 4.44, 4.714], [4.615, 0.885, 5.35], [6.156, 3.551, 5.346], [1.538, 0.885, 5.352], [3.074, 3.551, 5.346], [6.157, 3.552, 7.222], [3.072, 3.552, 7.223], [4.614, 0.884, 7.232], [1.538, 0.88, 7.234], [4.615, 2.671, 7.832], [0.001, -0.005, 7.865], [3.075, -0.005, 7.865], [1.538, 2.655, 7.867], [4.615, 2.68, 9.711], [9.211, 5.305, 9.756], [6.173, 5.305, 9.756], [7.692, 2.67, 9.759], [4.615, 0.914, 10.37], [3.072, 3.546, 10.431], [6.159, 3.548, 10.433], [1.538, 0.859, 10.448], [3.099, 1.71, 12.015], [6.134, 1.709, 12.016], [4.613, 4.376, 12.215], [7.684, 4.232, 12.423], [1.533, 0.821, 14.521], [3.12, 3.372, 14.566], [6.104, 3.372, 14.57], [4.61, 0.701, 14.674], [4.612, 2.53, 16.915], [6.093, 5.163, 16.894], [3.13, 5.165, 16.897], [1.536, 2.535, 16.922], [7.69, 4.326, 19.218], [6.132, 1.617, 19.222], [3.094, 1.617, 19.222], [4.613, 4.294, 19.212]]}, "structure_relaxed_in_r2scan": {"lattice_angstrom": [[6.153, 0.0, 0.0], [3.077, 5.329, 0.0], [-1.533, 2.549, 33.963]], "species": ["Al", "Al", "Al", "Sc", "Al", "Al", "Al", "Sc", "C", "Si", "Si", "Si", "Si", "C", "C", "C", "C", "Si", "Si", "Si", "Si", "C", "C", "C", "C", "Si", "Si", "Si", "Si", "C", "C", "C", "C", "Si", "Si", "Si", "Si", "C", "C", "C", "C", "Si", "Si", "Si", "Si", "C", "C", "C", "C", "Si", "Si", "Si", "Si", "C", "C", "C", "C", "Si", "Si", "Si", "Si", "C", "C", "C", "C", "Si", "Si", "Si", "Si", "C", "C", "C", "C", "Sc", "Sc", "Sc", "Al", "Al", "Al", "Al", "Sc", "Al", "Al", "Al", "Sc", "Al", "Al", "Al", "Sc"], "cartesian_positions_angstrom": [[6.148, 3.537, -12.459], [1.538, 0.882, -12.461], [4.613, 0.885, -12.463], [3.066, 3.54, -12.313], [7.496, 2.544, -10.245], [6.149, 0.216, -10.245], [4.799, 2.55, -10.24], [6.156, 5.323, -10.127], [3.066, 3.548, -9.797], [3.072, 3.552, -7.918], [1.525, 0.895, -7.891], [4.627, 0.897, -7.894], [6.15, 3.538, -7.892], [6.154, 5.33, -7.281], [1.542, 2.668, -7.244], [4.605, 2.67, -7.244], [3.076, 5.321, -7.245], [-0.0, -0.0, -5.348], [1.538, 2.665, -5.348], [6.154, 5.33, -5.355], [4.613, 2.666, -5.348], [4.614, 0.888, -4.725], [6.153, 3.554, -4.725], [1.54, 0.888, -4.726], [3.076, 3.553, -4.721], [4.615, 0.888, -2.831], [6.153, 3.553, -2.831], [1.538, 0.888, -2.831], [3.077, 3.553, -2.831], [3.077, 1.776, -2.204], [4.615, 4.441, -2.204], [6.153, 1.776, -2.204], [7.692, 4.441, -2.204], [3.077, 1.776, -0.317], [4.615, 4.441, -0.317], [6.153, 1.776, -0.317], [7.692, 4.441, -0.317], [0.0, 0.0, 0.307], [1.538, 2.664, 0.307], [6.153, 5.329, 0.307], [4.615, 2.664, 0.307], [0.0, 0.0, 2.2], [1.538, 2.664, 2.2], [6.153, 5.329, 2.2], [4.615, 2.664, 2.2], [3.077, 1.776, 2.831], [4.615, 4.441, 2.831], [6.153, 1.776, 2.831], [7.692, 4.441, 2.831], [3.075, 1.774, 4.72], [4.614, 4.439, 4.722], [6.153, 1.774, 4.72], [7.69, 4.44, 4.717], [4.614, 0.886, 5.347], [6.156, 3.551, 5.344], [1.537, 0.887, 5.351], [3.071, 3.551, 5.344], [6.154, 3.551, 7.231], [3.072, 3.551, 7.23], [4.613, 0.886, 7.238], [1.537, 0.882, 7.243], [4.612, 2.672, 7.829], [-0.001, -0.006, 7.86], [3.074, -0.006, 7.86], [1.536, 2.658, 7.875], [4.612, 2.676, 9.717], [9.21, 5.303, 9.752], [6.169, 5.302, 9.753], [7.689, 2.673, 9.78], [4.612, 0.916, 10.343], [3.079, 3.546, 10.421], [6.143, 3.544, 10.417], [1.536, 0.854, 10.437], [3.097, 1.688, 12.025], [6.141, 1.692, 12.018], [4.618, 4.363, 12.224], [7.708, 4.182, 12.485], [1.543, 0.793, 14.536], [3.157, 3.397, 14.589], [6.084, 3.401, 14.593], [4.626, 0.735, 14.671], [4.621, 2.529, 16.93], [6.136, 5.206, 16.911], [3.11, 5.202, 16.906], [1.541, 2.552, 16.911], [7.692, 4.335, 19.219], [6.133, 1.634, 19.211], [3.09, 1.64, 19.222], [4.616, 4.314, 19.208]]}}], "notes_on_the_results": {"notes": ["the search could add or remove atoms at the chemical potentials given, as if from a reservoir, and the interface energy includes what that gained; had the two crystals been their only source, with pure elements left over, the same cells would give 2.39 J/m², or less if those elements reacted in turn"]}, "run_times": ["structure search with the learned potential PET-MAD (89 atoms): 407 s on 16 vCPUs (AMD EPYC).", "r²SCAN relaxation in our DFT code (89 atoms): 150 s on 16 vCPUs (Intel Xeon).", "r²SCAN single point in our DFT code (89 atoms): 318 s on 16 vCPUs (Intel Xeon)."]}